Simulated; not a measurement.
{"fragment": "H2O", "formula": "H2O", "covered_by": "tmm*, 3 in the cell, or 2.9 a nm²", "abbreviations": {"tmm": "trimethylenemethane, C4H6"}, "face": "Ru(0001)", "about": "Part of a network of reactions for the thermal atomic layer deposition of Ru on itself. The slab was cut from the crystal at rev-vdW-DF2's lattice (a = 2.711, c = 4.276 Å), and is 6.4 Å thick, with its lowest 50% of atoms held. In rev-vdW-DF2's tests of this slab with Cl, CO and an adatom, a finer k-mesh than the energies' moved an energy of adsorption by up to 0.01 eV (0.5%), a wider cell (where the site was the same) by 0.01 eV (0.6%), and more held layers by 0.07 eV (3.3%), where the percentages are of those energies' mean size.", "method": "Plane-wave PAW DFT in our DFT code. rev-vdW-DF2 made the structures and vibrations, from starts that learned potentials proposed, and r²SCAN+rVV10, optB88-vdW and RPBE are single points on those structures. optB88-vdW is close kin to rev-vdW-DF2, so their agreement shows little. RPBE has no dispersion, so it binds large fragments too weakly, to the slab and to each other. A star marks what is adsorbed. Energies are electronic, with no zero-point energy unless they say so. PET-MAD ran with D3 dispersion. The slab is Ru64, with its lowest 32 atoms held, in a cell of 1.02 nm² by 25 Å, with a dipole correction. Its k-mesh is 2×2 shifted for structures and 3×3 shifted for energies, which are extrapolated from a Gaussian smearing of 0.2 eV. Each energy had a search for lower electronic states. rev-vdW-DF2's also tested for a magnet, and the other methods have spin only where it found one. In a bond or a structure the slab's atoms are marked (s) and the layer's (l), and z is from the slab's highest atom under the layer alone. Atoms count as bonded within 1.22 times the sum of their covalent radii plus 0.1 Å, and hollows of different stacking aren't told apart. Wavenumbers are with the slab held still, so by the reduced mass the stretch of a bond to one of its atoms is too low, by up to about half where that atom is much the lighter. The layer is held still too, so the stretch of a heavy atom's bond to one of its light atoms can be several times too low. The layer's copies are spectators, and whatever the equation names is added to them. Every structure has that same count, which stay whole on the slab but are arranged anew, and its energy is taken against the layer alone, as its own search arranged it, which needn't be the lowest way. What is added can squeeze the spectators into the rest of a small cell, which can cost more than on a wide face at this coverage. Only a metal atom that is added, bare or in a complex, may bond to spectators, and not if one of its ligands is their like. Any other bond to one counts as another species, and so as another step. Whether such a layer would form, or last at a process's temperature, isn't tested here.", "the_layer_alone_in_rev-vdW-DF2": {"copies_by_their_bonds": {"C to 1 Ru (×3)": 2, "C to 1 Ru (×4)": 1}}, "known_errors": ["Against 9 binding energies of H, O and small molecules on Ru, Rh and Ir, derived from measurements, the mean absolute error was 0.33 eV (29% of the mean size) in rev-vdW-DF2, 0.49 (43%) in r²SCAN+rVV10, 0.33 (29%) in optB88-vdW and 0.29 (25%) in RPBE. In rev-vdW-DF2, all of them were too strong. RPBE's error is mostly that of NH₃ and two alkanes, which it binds too weakly or not at all. In rev-vdW-DF2, 7 differences between them of over 0.2 eV (0.61 on average) were 25% off, and 100% had the right sign. So rev-vdW-DF2 missed our pass mark (0.2 eV and 25%, with differences under 50% off and 85% right in sign). Trends between faces are barely tested. No measured case had a halogen, a precursor or a large ligand, or was on Mo or a compound.", "That check is of clean faces. Among spectators only two values were checked, water's binding among O on Ru and CO's barrier to burning among O on Rh (with 0.44 of a layer, against the measured 0.5), and the mean absolute error was 0.18 eV (20% of the mean size) in rev-vdW-DF2, 0.33 (37%) in r²SCAN+rVV10, 0.18 (21%) in optB88-vdW and 0.27 (30%) in RPBE. These are too few for a pass.", "A lower arrangement may exist. A fragment that is no step's reactant has seldom had such a start.", "Of 161 random states and tops on covered faces, a search twice as long from another seed found one lower by over 0.1 eV for 29 (18%), by 1.12 eV at most, and only a higher one for 25. It found one for 1 of the 2 that had none.", "In 14 random cases with no spin in the narrower cells, VASP's r²SCAN+rVV10 gave the saddles' heights over their two ends within 0.008 eV of this program's on average (1.0% of their mean size), and 0.04 eV at worst."], "search": "The learned potential PET-MAD relaxed 72 starts, and then 32 changes to the lowest. Another learned potential relaxed the lowest again. DFT relaxed 5 of the proposed structures.", "reaction": "H2O(g) → H2O*", "its_energy_eV": {"covered": {"rev-vdW-DF2": -0.18, "r²SCAN+rVV10": -0.21, "optB88-vdW": -0.23, "RPBE": 0.01, "range": "0.24 eV, 152% of their mean size (0.05 eV without RPBE)", "signs": "too near zero to tell"}, "clean": {"rev-vdW-DF2": -0.61, "r²SCAN+rVV10": -0.74, "optB88-vdW": -0.61, "RPBE": -0.17}}, "rise_from_the_clean_face_eV": {"rev-vdW-DF2": 0.43, "r²SCAN+rVV10": 0.53, "optB88-vdW": 0.38, "RPBE": 0.18, "range": "0.35 eV, 92% of their mean size (0.15 eV without RPBE)", "signs": "agree"}, "in_rev-vdW-DF2": {"bonded": "it lies clear of the slab", "bonded_on_the_clean_face": "O to 1 Ru", "bonds_to_the_slab_Å": "none, and the nearest contact is 4.53 Å", "own_bonds_Å": {"O1–H2": 0.97, "O1–H3": 0.97}, "bader_charge_e": -0.0, "bader_charges_e": {"O1": -1.1, "H2": 0.55, "H3": 0.55}, "work_function_eV": {"the_layer_alone": 4.04, "with_it": 3.67}, "wavenumbers_cm-1": "37 57 62 93 127 174 1583 3659 3764", "to_the_nearest_spectators_Å": ["H2–H(l) 2.31", "O1–H(l) 2.61", "O1–H(l) 3.47"], "structure_Å": "O1 0.00 0.00 4.45; H2 -0.61 0.74 4.58; H3 0.72 0.16 5.08; H(l) -0.48 1.72 2.49; H(l) 0.75 -1.69 2.61; H(l) 1.58 2.46 2.58"}, "notes": ["H2O* is bound differently on the clean face (O to 1 Ru), so the two faces' values are of unlike states."], "run_times": ["a search for a fragment's layers with the learned potential PET-MAD (124 atoms): 1,843 s on 16 vCPUs (AMD EPYC).", "anneals by molecular dynamics, and relaxations with a learned potential, and not DFT (94 atoms): 102 s on one shared H100.", "relaxations with a learned potential, and not DFT, 2 runs (94 to 97 atoms): 1 to 3 s each on one shared H100.", "rev-vdW-DF2 relaxation of a slab in our DFT code, 9 runs (94 to 97 atoms): 94 to 797 s each on 16 vCPUs (AMD EPYC, Intel Xeon).", "rev-vdW-DF2 single point on a slab in our DFT code, with a search for lower electronic states, 3 runs (94 to 97 atoms): 31 to 369 s each on 16 vCPUs (AMD EPYC).", "a search for a fragment's poses with the learned potential PET-MAD (67 atoms): 61 s on 16 vCPUs (AMD EPYC).", "a search for a fragment's poses among spectators with the learned potential PET-MAD (97 atoms): 314 s on 16 vCPUs (AMD EPYC).", "r²SCAN+rVV10 single point on a slab in our DFT code, with a search for lower electronic states, 2 runs (94 to 97 atoms): 135 to 161 s each on 16 vCPUs (AMD EPYC).", "optB88-vdW single point on a slab in our DFT code, with a search for lower electronic states, 2 runs (94 to 97 atoms): 70 to 82 s each on 16 vCPUs (AMD EPYC, Intel Xeon).", "RPBE single point on a slab in our DFT code, with a search for lower electronic states, 2 runs (94 to 97 atoms): 39 to 43 s each on 16 vCPUs (AMD EPYC).", "rev-vdW-DF2 force constants of an adsorbate by finite differences in our DFT code (97 atoms): 378 s on 16 vCPUs (Intel Xeon)."]}